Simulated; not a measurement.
{"formula": "LiPF6", "space_group": "R-3", "property": "effective masses", "method": {"name": "r²SCAN without spin–orbit coupling or phonons, as the bare bands' conductivity masses, averaged over each edge's carriers at 300 K", "program": "The DFT code and BoltzTraP2 26.3.1", "known_error": "We have no test on bands as narrow as its holes', whose masses depend strongly on the functional, and whose real carriers often hop as small polarons, while in our tests the electrons' masses of 12 semiconductors were 8% off HSE06's."}, "notes": ["A carrier's mass is the harmonic mean over directions.", "The distance to the next band is the least at one k-point, among the states within 0.1 eV of the edge.", "Values are capped at 50 mₑ. A heavier mass is only rough, and the interpolation's noise can make it far too light.", "The remaining notes are on the crystal's structure and ground state.", "The gap of a halide in r²SCAN is typically 25 to 35% too narrow, by our tests."], "structure": {"cell": {"a": 4.843, "c": 12.631}, "sites": [["Li", "3a", 0, 0, 0], ["P", "3b", 0, 0, 0.5], ["F", "18f", 0.0418, 0.4189, 0.2405]], "relaxed_in": "r²SCAN", "starting_structure": "a calculated one from the Materials Project"}, "values": {"electron_mass_mₑ": 0.79, "electron_masses_by_direction_mₑ": {"in the ab plane": 0.8, "along c": 0.76}, "electron_density_of_states_mass_mₑ": 0.78, "effective_density_of_conduction_states_at_300_K_per_cm3": 1.7e+19, "conduction_bottom_at": "Γ", "distance_to_the_next_conduction_band_eV": 3.75, "hole_mass_mₑ": 27, "hole_masses_by_direction_mₑ": {"in the ab plane": 27, "along c": 28}, "hole_density_of_states_mass_mₑ": "over 50", "valence_top_at": "Γ", "distance_to_the_next_valence_band_eV": 0.0}, "ground_state": {"method": "r²SCAN", "program": "dft", "energy_above_hull_meV_per_atom": 0, "magnetic_order": "none"}, "notes_on_the_results": {"notes": ["Holes, whose edge lies at Γ: 27.1 mₑ in the ab plane and 28.0 along c, with a harmonic mean of 27.4. Their density-of-states mass, with all bands and valleys, is 51 mₑ. Two bands meet at the edge."]}, "run_times": {"this_property": ["r²SCAN single point with band energies, 6 runs (8 atoms, 5×5×5 k-mesh): from 4 s (bands at 1 k-point) to 14 s (bands at 320 k-points) on 4 vCPUs (AMD EPYC), summing to 54 s.", "BoltzTraP2, band interpolation and Boltzmann transport (8 atoms, 4 bands, 367 irreducible k-points): 11 s on 4 vCPUs (AMD EPYC).", "Together these used 4.3 vCPU-minutes."]}}